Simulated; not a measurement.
{"formula": "SrScBi", "space_group": "I4/mmm", "property": "Bader charges", "method": {"name": "r²SCAN+rVV10, with Bader's analysis of the density", "program": "our DFT code", "known_error": "In our tests on over 100 crystals, our DFT code's and VASP's mean charges of an element differed by 0.01 e in the median, and by about 0.3 e at most, in perchlorates, where our DFT code's match a calculation with all the electrons."}, "notes": ["A Bader charge is not an oxidation state: in a salt it's usually smaller, and in an alloy it also counts how the atoms share the space.", "Our own script averages the atoms' charges, and gives any maximum of the density on a bond between two like atoms of a non-metal or metalloid to those atoms.", "Electrons between the atoms, as in an electride, count as an atom's unless the density has a maximum there.", "The values leave out spin–orbit coupling.", "The remaining notes are on the crystal's structure and ground state.", "r²SCAN+rVV10 can give a metal moments that are too large, or that the real one lacks, and can choose the wrong order."], "caution": "The crystal's structure or ground state is in some doubt; see the notes after the results.", "structure": {"cell": {"a": 4.697, "c": 17.089}, "sites": [["Sr", "4e", 0, 0, 0.1706], ["Sc", "4c", 0, 0.5, 0], ["Bi", "4e", 0, 0, 0.3758]], "relaxed_in": "r²SCAN+rVV10", "starting_structure": "a calculated one from the Alexandria database"}, "values": {"mean_charges_e": {"Sr": 1.31, "Sc": 0.77, "Bi": -2.07}, "mean_basin_volumes_Å3": {"Sr": 22.1, "Sc": 20.5, "Bi": 51.7}}, "ground_state": {"method": "r²SCAN+rVV10", "program": "our DFT code", "energy_above_hull_meV_per_atom": 25, "magnetic_order": "ferromagnetic", "kind_of_order_is_decided_in_this_method": false}, "notes_on_the_results": {"notes": ["The remaining notes are on the crystal's structure and ground state.", "The magnetic order is undecided, since the lowest states are too close to rank with confidence."]}, "run_times": {"this_property": ["Our DFT code, r²SCAN+rVV10 single point with Bader charges (6 atoms, 512 k-points, spin-polarised): 57 s on 4 vCPUs (AMD EPYC)."]}}